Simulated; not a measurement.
{"formula": "NaPdInF6", "space_group": "P-31c", "property": "refractive index and optical absorption", "method": {"name": "r²SCAN by independent particles, moved to HSE06's gap, without excitons, local fields, phonons or spin–orbit coupling", "program": "dft", "known_error": "We have no test on magnets, and in our tests on 54 other crystals with direct gaps over 1.2 eV, it missed the refractive index measured below the gap by 3% on average."}, "notes": ["In a magnet one shift for all transitions is crude, and those within an ion's own shell, which colour many such crystals, are missing.", "Spin–orbit coupling, which is left out, may change the gap and this spectrum.", "The onsets share the error of HSE06's gap. In our one test on a magnet of a 4d or 5d metal HSE06's gap was about 2 eV wider than the measured one, and in 44 magnetic insulators of 3d metals it missed by 0.7 eV on average.", "Coordinates of k are in the reciprocal axes of the conventional cell.", "The remaining notes are on the crystal's structure and ground state.", "r²SCAN can choose the wrong magnetic order, or give one to a crystal that really has none."], "caution": "The crystal's structure or ground state is in some doubt; see the notes after the results.", "structure": {"cell": {"a": 5.635, "c": 9.322}, "sites": [["Na", "2b", 0, 0, 0], ["Pd", "2c", "1/3", "2/3", 0.25], ["In", "2d", "2/3", "1/3", 0.25], ["F", "12i", 0.0128, 0.3555, 0.6327]], "relaxed_in": "r²SCAN", "starting_structure": "a calculated one from the Alexandria database"}, "values": {"refractive_index_at_long_wavelengths": 1.51, "electronic_permittivity": 2.28, "refractive_index_at_589_nm": 1.52, "refractive_index_at_589_nm_by_polarisation": {"across c": 1.54, "along c": 1.49}, "birefringence_at_long_wavelengths": 0.05, "birefringence_at_589_nm": 0.054, "abbe_number": 55, "onset_of_direct_absorption_at_1_per_μm_eV": 4.75, "onset_above_band_gap_eV": 0.52, "onset_of_direct_absorption_at_10_per_μm_eV": 6.66, "direct_absorption_at_589_nm_per_μm": 0, "efficiency_of_an_ideal_solar_cell_0.5_μm_thick_by_direct_absorption_percent": 0.0}, "ground_state": {"method": "r²SCAN", "program": "dft", "energy_above_hull_meV_per_atom": 33, "magnetic_order": "ferromagnetic", "kind_of_order_is_decided_in_this_method": false}, "notes_on_the_results": {"notes": ["Every transition is moved up by 1.87 eV, which makes the least direct gap 4.65 eV, as in HSE06. The band gap in HSE06 is 4.23 eV, and without a phonon or the flip of a spin nothing is absorbed between the two.", "The transition across r²SCAN's least direct gap, at a point near k = (0.43, 0.14, 0.25), is forbidden or nearly so: its Kane energy 2|p|²/m is under 0.01 eV. The first transition at that point whose mean Kane energy is 1 eV or more lies 2.99 eV higher.", "The polarisations' onsets lie close together: their spread, from where one reaches 1 per μm to where all do, is 0.03 eV.", "Up to 12 eV, the mean ε₂, smoothed by 0.1 eV, has peaks of 3.1 at 7.4 eV and 1.2 at 10.1 eV.", "The remaining notes are on the crystal's structure and ground state.", "The magnetic order is undecided, since the lowest states are too close to rank with confidence.", "Without a U, the gap in r²SCAN of a compound with moments on an open d shell can be several times too narrow."]}, "run_times": {"this_property": ["HSE06 single point with band energies (18 atoms, 48 k-points, bands at 6 k-points, spin-polarised): 1.7 min on 16 vCPUs (Intel Xeon).", "r²SCAN single point with independent-particle optics (18 atoms, 196 k-points, 149 bands, k·p interpolation between the k-points, spin-polarised): 2.0 min on 16 vCPUs (Intel Xeon).", "r²SCAN single point with independent-particle optics (18 atoms, 196 k-points, 1 k-point for the optics, 39 empty bands, spin-polarised): 29 s on 16 vCPUs (Intel Xeon).", "Together these used 67 vCPU-minutes."]}}